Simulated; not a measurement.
{"formula": "MnCoGe", "space_group": "Pnma", "property": "vacancy", "of": {"defect": "Ge vacancy", "charge": 0}, "method": {"name": "r²SCAN supercell, relaxed in a fixed cell", "program": "dft", "known_error": "In 25 pure metals the vacancy's energy was 0.3 eV from the measured one on average and up to 1.1 eV off; no alloy or metallic compound was checked, and of magnetic compounds only two oxides, whose O vacancies were 0.3 and 0.9 eV too high."}, "notes": ["It is in a ferromagnetic supercell of 72 atoms that repeats every 9.8 Å.", "The remaining notes are on the crystal's structure and ground state.", "A real form can lie above another if it is made at high pressure or temperature. DFT can also misrank two forms, as r²SCAN puts rutile above anatase, and hcp Co above bcc.", "r²SCAN puts the magnetic metals Cr, Fe and Co too low in energy beside many of their compounds, so one that has been made can seem unstable, most of all where that element is among its competing phases.", "r²SCAN can give a metal moments that are too large, or that the real one lacks, and can choose the wrong order.", "r²SCAN's large moments on Mn made several metals' volumes over 5% too large in our tests."], "caution": "Some of these results are doubtful; see the notes after them.", "structure": {"cell": {"a": 5.903, "b": 3.828, "c": 6.89}, "sites": [["Mn", "4c", 0.0147, 0.25, 0.194], ["Co", "4c", 0.161, 0.25, 0.558], ["Ge", "4c", 0.2707, 0.25, 0.882]], "relaxed_in": "r²SCAN", "starting_structure": "a calculated one from the Materials Project"}, "values": {"formation_energy_with_its_atom_put_in_its_element_eV": 2.23, "the_same_with_no_atom_moved_eV": 3.11, "element_as": "Ge (space group Fd-3m)", "change_of_net_moment_muB": 3.1}, "ground_state": {"method": "r²SCAN", "program": "dft", "energy_above_hull_meV_per_atom": 21, "magnetic_order": "ferromagnetic"}, "notes_on_the_results": {"notes": ["Relaxing moves the nearest atoms: 4 Co by 0.09 to 1.26 Å inwards; 5 Mn by between 0.11 Å inwards and 0.11 Å outwards. The distances that shorten by 0.4 Å or more, to under 3.6 Å, are 2 Co–Co from 4.08 to 2.57 Å, 1 Co–Co from 3.96 to 2.73 Å, 1 Co–Co from 3.83 to 2.96 Å, 1 Co–Mn from 4.47 to 3.37 Å and 1 Co–Ge from 3.62 to 3.22 Å.", "A learned potential (PET-OMat) gave DFT its first guess, and found no other low minimum by pushing the atoms around this vacancy. Also relaxed: the same site from the undistorted crystal, 0.06 eV higher (its largest move is Co's 0.51 Å and its shortest new contact is Co–Co at 2.33 Å).", "The crystal lies above a mixture that has elemental Ge, so Ge's chemical potential in it may be above the element's, which would raise the energy by as much.", "The remaining notes are on the crystal's structure and ground state.", "The crystal lies 21 meV per atom above another structure of this formula, one built by analogy with a form of MnRhGe, in space group Ima2."]}, "run_times": {"this_property": ["The learned potential PET-OMat, relaxations of a supercell with a vacancy (71 atoms, 1 defect position): 48 s on 16 vCPUs (AMD EPYC).", "r²SCAN relaxation in a fixed cell, 3 runs (18 k-points, spin-polarised): from 5.3 min (72 atoms, 5 steps) to 13 min (71 atoms, 11 steps) on 16 vCPUs (AMD EPYC), summing to 26 min.", "r²SCAN single point, 2 runs (12 atoms, spin-polarised): 72 s (108 k-points) and 2.5 min (960 k-points) on 4 vCPUs (Intel Xeon 6975P-C).", "r²SCAN single point (71 atoms, 18 k-points, spin-polarised): 3.9 min on 16 vCPUs (AMD EPYC).", "r²SCAN single point, 2 runs (71 atoms, 160 k-points, spin-polarised): 15 to 22 min each on 32 vCPUs.", "Together these used 28 vCPU-hours.", "Its runs, timed or not, include those on the perfect crystal, but not any shared ones behind its element's energy."]}}